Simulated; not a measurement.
{"formula": "Li2NiF4", "space_group": "Imma", "property": "band gap", "method": {"name": "HSE06, without phonons or spin–orbit coupling", "program": "dft", "known_error": "In our tests on 44 magnetic insulators of 3d metals, HSE06 missed the measured gap, mostly an edge of absorption, by 0.7 eV on average, and was usually too wide."}, "notes": ["Whether the gap is direct is judged in the zone of the magnetic cell, which is twice as large as the crystal's primitive cell and folds its bands.", "Excitations within a partly filled d shell can absorb light far below this gap.", "The remaining notes are on the crystal's structure and ground state.", "r²SCAN+U can choose the wrong magnetic order, or give one to a crystal that really has none."], "values": {"band_gap_eV": 6.35, "gap_type": "indirect", "least_direct_gap_eV": 6.43, "sizes_of_the_largest_moments_within_atomic_spheres_μB": {"Ni": 1.75}}, "structure": {"cell": {"a": 5.774, "b": 5.931, "c": 8.263}, "sites": [["Li", "4c", 0.25, 0.25, 0.25], ["Li", "4e", 0, 0.25, 0.6362], ["Ni", "4a", 0, 0, 0], ["F", "8h", 0, 0.0159, 0.239], ["F", "8i", 0.2369, 0.25, 0.0029]], "relaxed_in": "r²SCAN+U (U = 2.4 eV on Ni)", "starting_structure": "a calculated one from the Materials Project"}, "ground_state": {"method": "r²SCAN+U", "program": "dft", "energy_above_hull_meV_per_atom": 6, "band_gap_eV": 5.25, "magnetic_order": "antiferromagnetic"}, "run_times": {"this_property": ["HSE06 single point with band energies (28 atoms, 24 k-points, bands at 5 k-points, spin-polarised): 30 s on 16 vCPUs (AMD EPYC)."]}}